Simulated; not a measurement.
{"material": "amorphous SiO₂/largely crystalline HfO₂ with an oxide layer of 50% Ra and 50% Yb", "family": "dipole layers between amorphous silica and largely crystalline hafnia", "design": {"dopant": "Yb", "codopant": "Ra", "share": 50}, "added_cations_1e14_per_cm2": {"Ra": 3.63, "Yb": 3.63}, "method": "Learned potentials made this structure. NEP89 quenched the two films, and PET-MAD relaxed them, and then, with every mass set to 25 u, melted the middle of the stack at 5000 K, held it at 3200 K for 4.5 ps, cooled it to 1400 K in 9 ps and then to 100 K, and relaxed it. r²SCAN in VASP at 420 eV (PAW, Γ point, dipole correction) then relaxed it for up to 12 steps, towards 0.12 eV/Å. Atoms tagged 0 stayed where the potentials put them, and those tagged 2 moved as one body. A threshold shift is the vacuum step of a blank, which is the same stack with a layer of HfO₂, less this stack's. The learned potential is poor for open 4f shells, so it melted Lu in place of Yb, and only the DFT relaxation tells the two apart. There Yb is trivalent, with its 4f electrons held in the core, so their levels are left out of the gap. Our DFT code has no PAW file of Eu, Gd or Yb with 4f in the core, so VASP calculated these cells. The undoped ones are our DFT code's.", "check_against_measurements": "This method missed its check: for six elements, differences between mean shifts were 0.32 V off, where 0.25 was allowed and predicting no change gives 0.44. That supports a large change's direction, and not its size. The other quantities are unchecked. No measured shift was compared for Ra. No measured shift was compared for Yb.", "limits": "There is no silicon channel, gate metal or fixed charge, and the layer was put at the interface by hand. The potentials have no explicit long-range electrostatics. PET-MAD's energies favour large dipoles more than r²SCAN's do, so it probably exaggerates differences between layers. The slab's free faces can set its gap. The melt's height is fixed by an assumed volume for each oxide, which the added thickness mostly repeats.", "note": "This is one small glass. Its step scatters from glass to glass by 0.6 to 1.2 V, depending on the layer, so only the mean of many is a prediction. A state's shares are of its weight inside VASP's PAW spheres, and another division would give other shares.", "zero_of_the_shifts": "The blank only adds HfO₂ to HfO₂, which should shift nothing, yet its vacuum step lies 0.26 ± 0.05 V from that of the stack with no layer, for an unknown cause. So the zero of these shifts is unsure by about that much, and those from the blank were mostly more negative than the measured ones.", "threshold_shift_of_all_cells_V": {"mean": -0.791, "standard_error": 0.085, "cells": 128, "mean_from_the_stack_with_no_layer": -0.526}, "r2SCAN": {"vacuum_step_hafnia_less_silica_eV": 0.707, "slab_gap_eV": 2.953, "highest_filled_state_shares": {"O": 0.95, "Si": 0.0, "Hf": 0.05, "Ra": 0.0, "Yb": 0.0}, "lowest_empty_state_shares": {"O": 0.43, "Si": 0.26, "Hf": 0.0, "Ra": 0.02, "Yb": 0.29}, "threshold_shift_V": -1.809, "largest_force_left_eV_per_angstrom": 0.167, "dopants": {"Ra": {"effective_coordination_number": 5.4, "oxygen_bond_angstrom": 2.754, "share_of_its_oxygens_on_Si": 0.32, "share_of_its_oxygens_on_Hf": 0.74}, "Yb": {"effective_coordination_number": 3.73, "oxygen_bond_angstrom": 2.091, "share_of_its_oxygens_on_Si": 0.54, "share_of_its_oxygens_on_Hf": 0.38}}, "Si_O_Si_bridges": 43, "oxygens_on_one_Si": 10, "O_O_bonds": 0}, "structure_from_the_learned_potentials": {"cell_angstrom": [10.5, 10.5, 30.0], "elements": "O Si O Si O O Si Si O Si O Si O O O O Si O O O O Si Si O O O Si O O O O O Si O O O O Si O O O O Si O O Si Si Si O O O Si O O Si O O O O O O Si Si O O O O O Si Si Si Si O O O O O Hf O Hf O Hf O O O O Hf O O O Hf O O O Hf Hf O O O O O Hf O O O Hf O O O O O Hf Hf Hf Hf Hf Hf O O Hf O O O O Hf Hf O Hf O O Hf O Hf O O O O Hf Hf Hf O O O O Ra Ra O O O O Ra Yb O O Ra Yb O Yb O Yb O O", "tags": "110001111000001110101000011001101010100010010100000011001001111111111100121211121111221212211211111221221222122112122122212212122222111122121211111111111111111111", "positions_angstrom": [[9.78, 8.621, 11.575], [5.716, 0.814, 10.337], [5.775, 4.204, 5.75], [0.482, 7.724, 6.394], [7.397, 4.171, 7.76], [2.877, 3.611, 10.121], [7.459, 10.381, 16.21], [0.405, 9.9, 11.916], [3.523, 2.776, 12.541], [7.151, 4.893, 6.314], [1.87, 5.605, 8.629], [2.647, 4.184, 8.64], [4.549, 8.046, 6.652], [10.038, 4.964, 7.625], [6.498, 2.162, 9.755], [7.307, 5.109, 10.474], [6.425, 6.41, 10.008], [0.224, 9.252, 5.849], [7.516, 7.667, 9.977], [6.677, 8.81, 7.764], [1.589, 5.827, 14.685], [1.114, 0.074, 6.302], [10.056, 5.0, 5.994], [2.691, 8.866, 8.555], [0.391, 0.531, 7.67], [8.979, 6.056, 12.304], [10.106, 6.983, 11.568], [0.072, 7.45, 7.969], [1.223, 1.496, 5.521], [10.296, 6.193, 10.167], [9.866, 1.527, 9.756], [8.544, 4.627, 5.49], [2.98, 9.58, 10.021], [0.797, 4.043, 5.514], [0.945, 7.062, 12.469], [3.434, 2.932, 5.805], [6.816, 10.086, 10.146], [5.918, 7.465, 7.283], [4.088, 4.281, 7.904], [10.306, 6.548, 5.512], [3.511, 6.779, 13.09], [8.363, 1.619, 7.855], [0.286, 5.98, 8.65], [9.716, 0.623, 12.031], [2.669, 10.062, 6.355], [2.362, 3.354, 11.639], [9.507, 0.617, 8.478], [7.537, 9.067, 9.11], [5.611, 6.534, 8.575], [2.092, 7.518, 6.342], [8.942, 9.605, 8.582], [4.738, 3.371, 6.708], [5.923, 0.956, 11.96], [9.051, 3.351, 11.538], [7.131, 2.637, 8.245], [1.788, 3.089, 7.767], [7.161, 4.297, 13.069], [5.706, 2.26, 7.478], [6.842, 6.506, 6.346], [5.664, 2.536, 14.74], [4.201, 0.279, 9.926], [10.01, 2.062, 11.253], [4.493, 7.604, 12.053], [3.586, 8.486, 11.043], [5.287, 6.501, 11.153], [1.507, 10.022, 10.653], [5.584, 8.467, 12.843], [1.028, 2.436, 11.606], [2.023, 6.059, 13.17], [8.133, 4.696, 11.859], [1.808, 2.898, 6.13], [3.081, 8.616, 6.99], [2.049, 2.635, 20.501], [2.041, 8.985, 24.506], [5.487, 2.638, 20.6], [5.541, 8.983, 24.502], [5.523, 0.124, 20.791], [0.285, 6.842, 20.32], [1.889, 7.249, 17.01], [3.792, 2.585, 24.068], [9.18, 4.405, 16.812], [3.763, 1.426, 20.331], [2.107, 0.168, 20.899], [0.397, 5.396, 18.816], [3.794, 4.055, 22.678], [7.293, 4.054, 22.687], [5.59, 4.12, 19.144], [2.05, 6.542, 24.451], [2.038, 7.92, 20.207], [0.29, 4.058, 22.69], [7.29, 2.581, 24.073], [8.796, 9.718, 16.938], [5.486, 7.977, 20.548], [9.04, 6.541, 24.458], [3.782, 6.847, 20.34], [0.463, 1.28, 20.416], [7.231, 5.523, 18.848], [7.51, 3.003, 19.143], [2.047, 5.435, 20.827], [2.045, 3.734, 24.498], [7.295, 1.329, 22.487], [5.57, 9.407, 19.005], [3.799, 6.583, 22.492], [0.283, 1.332, 22.492], [7.622, 9.996, 14.601], [5.544, 5.172, 22.975], [0.288, 9.303, 22.693], [7.294, 6.581, 22.496], [10.248, 2.778, 19.216], [3.79, 9.303, 22.686], [9.039, 3.732, 24.506], [8.983, 4.382, 18.912], [2.184, 4.104, 19.16], [3.792, 7.834, 24.079], [1.968, 8.898, 18.264], [0.291, 7.837, 24.086], [9.041, 5.173, 22.982], [3.852, 2.853, 18.752], [5.542, 1.289, 24.438], [7.291, 7.833, 24.082], [3.79, 1.328, 22.487], [9.043, 0.375, 20.778], [7.293, 9.301, 22.688], [5.542, 6.539, 24.452], [8.975, 9.373, 19.065], [0.289, 2.585, 24.076], [9.038, 7.988, 20.626], [5.542, 10.417, 22.969], [0.293, 6.584, 22.501], [9.039, 8.984, 24.51], [2.039, 10.42, 22.975], [5.538, 3.731, 24.499], [7.25, 6.859, 20.361], [7.269, 8.188, 18.772], [7.261, 0.203, 18.919], [9.07, 5.398, 20.753], [2.039, 1.293, 24.443], [9.039, 10.421, 22.976], [7.152, 1.463, 20.41], [2.044, 5.174, 22.976], [3.808, 5.405, 18.874], [9.037, 1.29, 24.449], [1.772, 3.776, 17.168], [5.546, 5.427, 20.815], [10.434, 1.59, 16.783], [4.38, 6.597, 16.36], [5.711, 4.184, 17.078], [0.345, 0.02, 18.853], [0.011, 8.047, 18.573], [7.746, 1.509, 16.316], [3.963, 1.371, 16.404], [0.705, 5.429, 16.644], [4.004, 8.08, 18.464], [5.982, 9.905, 16.777], [0.232, 8.511, 15.194], [5.55, 2.886, 12.816], [3.825, 0.11, 18.766], [7.142, 9.784, 12.656], [1.092, 9.839, 13.322], [7.183, 3.455, 15.864], [1.807, 10.027, 16.595], [1.913, 4.782, 12.225]]}, "structure_after_r2SCAN": {"cell_angstrom": [10.5, 10.5, 30.0], "elements": "O Si O Si O O Si Si O Si O Si O O O O Si O O O O Si Si O O O Si O O O O O Si O O O O Si O O O O Si O O Si Si Si O O O Si O O Si O O O O O O Si Si O O O O O Si Si Si Si O O O O O Hf O Hf O Hf O O O O Hf O O O Hf O O O Hf Hf O O O O O Hf O O O Hf O O O O O Hf Hf Hf Hf Hf Hf O O Hf O O O O Hf Hf O Hf O O Hf O Hf O O O O Hf Hf Hf O O O O Ra Ra O O O O Ra Yb O O Ra Yb O Yb O Yb O O", "tags": "110001111000001110101000011001101010100010010100000011001001111111111100121211121111221212211211111221221222122112122122212212122222111122121211111111111111111111", "positions_angstrom": [[9.799, 8.638, 11.542], [5.744, 0.825, 10.363], [5.775, 4.204, 5.75], [0.482, 7.724, 6.394], [7.397, 4.171, 7.76], [2.905, 3.524, 10.069], [7.837, 10.109, 16.185], [0.429, 9.91, 11.918], [3.587, 2.751, 12.521], [7.151, 4.893, 6.314], [1.87, 5.605, 8.629], [2.647, 4.184, 8.64], [4.549, 8.046, 6.652], [10.038, 4.964, 7.625], [6.507, 2.184, 9.748], [7.372, 5.13, 10.378], [6.436, 6.413, 10.005], [0.224, 9.252, 5.849], [7.508, 7.686, 9.978], [6.677, 8.81, 7.764], [1.609, 5.676, 14.548], [1.114, 0.074, 6.302], [10.056, 5.0, 5.994], [2.691, 8.866, 8.555], [0.391, 0.531, 7.67], [9.012, 6.072, 12.262], [10.146, 7.007, 11.558], [0.072, 7.45, 7.969], [1.223, 1.496, 5.521], [10.296, 6.2, 10.152], [9.905, 1.531, 9.734], [8.544, 4.627, 5.49], [3.005, 9.583, 10.032], [0.797, 4.043, 5.514], [1.005, 7.075, 12.414], [3.434, 2.932, 5.805], [6.842, 10.127, 10.091], [5.918, 7.465, 7.283], [4.088, 4.281, 7.904], [10.306, 6.548, 5.512], [3.561, 6.822, 13.082], [8.363, 1.619, 7.855], [0.286, 5.98, 8.65], [9.735, 0.645, 11.998], [2.669, 10.062, 6.355], [2.436, 3.342, 11.616], [9.507, 0.617, 8.478], [7.537, 9.067, 9.11], [5.611, 6.534, 8.575], [2.092, 7.518, 6.342], [8.942, 9.605, 8.582], [4.738, 3.371, 6.708], [6.019, 0.95, 11.963], [9.103, 3.386, 11.451], [7.131, 2.637, 8.245], [1.788, 3.089, 7.767], [7.17, 4.342, 12.942], [5.706, 2.26, 7.478], [6.842, 6.506, 6.346], [6.07, 2.344, 14.699], [4.23, 0.284, 9.944], [10.055, 2.081, 11.23], [4.551, 7.621, 12.042], [3.632, 8.464, 11.001], [5.314, 6.472, 11.155], [1.534, 10.024, 10.646], [5.69, 8.507, 12.731], [1.059, 2.474, 11.614], [2.097, 6.054, 13.092], [8.177, 4.725, 11.778], [1.808, 2.898, 6.13], [3.081, 8.616, 6.99], [2.458, 2.387, 20.326], [2.52, 8.767, 24.412], [5.965, 2.401, 20.558], [6.021, 8.765, 24.408], [6.02, -0.1, 20.725], [0.73, 6.592, 20.241], [2.356, 6.979, 16.924], [4.271, 2.367, 23.974], [9.603, 4.108, 16.784], [4.227, 1.224, 20.268], [2.586, -0.048, 20.82], [0.847, 5.114, 18.776], [4.274, 3.837, 22.583], [7.773, 3.836, 22.592], [6.068, 3.891, 19.131], [2.529, 6.324, 24.356], [2.456, 7.673, 20.13], [0.77, 3.84, 22.595], [7.77, 2.363, 23.978], [9.197, 9.447, 16.85], [5.953, 7.748, 20.466], [9.52, 6.323, 24.363], [4.238, 6.654, 20.264], [0.91, 1.012, 20.327], [7.716, 5.285, 18.8], [7.92, 2.774, 19.071], [2.536, 5.204, 20.745], [2.524, 3.516, 24.404], [7.775, 1.11, 22.392], [6.028, 9.197, 18.938], [4.279, 6.365, 22.397], [0.763, 1.114, 22.397], [7.906, 9.713, 14.554], [6.023, 4.954, 22.88], [0.768, 9.085, 22.598], [7.774, 6.363, 22.401], [10.586, 2.462, 19.168], [4.269, 9.085, 22.591], [9.519, 3.514, 24.412], [9.44, 4.104, 18.878], [2.694, 3.915, 19.078], [4.272, 7.616, 23.984], [2.392, 8.615, 18.167], [0.77, 7.618, 23.991], [9.521, 4.955, 22.887], [4.336, 2.684, 18.754], [6.022, 1.071, 24.344], [7.771, 7.615, 23.988], [4.27, 1.11, 22.392], [9.502, 0.111, 20.711], [7.773, 9.082, 22.593], [6.022, 6.321, 24.357], [9.435, 9.116, 18.987], [0.769, 2.367, 23.982], [9.512, 7.743, 20.54], [6.022, 10.199, 22.874], [0.773, 6.366, 22.406], [9.519, 8.766, 24.416], [2.519, 10.202, 22.88], [6.018, 3.513, 24.404], [7.709, 6.633, 20.283], [7.733, 7.95, 18.713], [7.743, -0.036, 18.845], [9.545, 5.144, 20.689], [2.519, 1.075, 24.348], [9.519, 10.203, 22.881], [7.623, 1.216, 20.334], [2.524, 4.956, 22.882], [4.302, 5.22, 18.814], [9.517, 1.072, 24.355], [2.262, 3.578, 17.082], [6.021, 5.215, 20.751], [10.9, 1.359, 16.692], [4.901, 6.389, 16.411], [6.127, 3.921, 17.072], [0.79, -0.276, 18.794], [0.429, 7.75, 18.449], [8.135, 1.228, 16.235], [4.333, 1.239, 16.438], [1.12, 5.205, 16.621], [4.421, 7.899, 18.445], [6.395, 9.604, 16.771], [0.53, 8.328, 15.243], [5.642, 2.859, 12.878], [4.376, -0.042, 18.721], [7.314, 9.771, 12.663], [1.111, 9.861, 13.311], [7.597, 3.189, 15.927], [2.287, 9.798, 16.587], [2.066, 4.842, 12.053]]}, "run_times": ["melt and quench of 2 cells with the learned potential PET-MAD, 64 runs (162 atoms): 2,057 to 6,083 s each on 4 vCPUs (AMD EPYC, Intel Xeon).", "r²SCAN relaxation in VASP, 128 runs (162 atoms): 1,213 to 7,098 s each on 16 vCPUs (AMD EPYC, Intel Xeon).", "HSE06 single point in VASP, 4 runs (162 atoms): 1,849 to 2,240 s each on 16 vCPUs (AMD EPYC, Intel Xeon)."]}